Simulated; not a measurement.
{"formula": "KH2C10O8S4", "space_group": "P-1", "property": "lattice thermal conductivity", "of": {"temperature_K": 300}, "method": {"name": "the phonons' Boltzmann equation with three-phonon, four-phonon and isotope scattering but none by electrons, and wave-like tunnelling between branches, on forces from r²SCAN", "program": "The DFT code, phono3py 4.13 and FourPhonon 1.3, with our own scripts for the force constants", "known_error": "In our tests near 300 K, some in PBEsol, crystals that were too anharmonic for this method or had imaginary modes came out at 0.3 to 4 times the measured value."}, "notes": ["In r²SCAN the crystal has no gap, or one of under 0.1 eV. Heat that electrons carry, which is most of a good metal's, is left out, and so is their scattering of phonons. In our test, InAs, InSb and black phosphorus, whose calculated gaps are under 0.1 eV, came within 13% of their measured conductivities. Cu, TiC and θ-TaN came within 15% of the lattice's part in published calculations that have that scattering, but W was 4 times as high. Al was about 2 to 3.5 times as high as published even without it. TiN, HfN, TaC and NbC, which were checked for their high values, were 4 to 9 times as high as published lattice parts.", "An element's sites are numbered in the order in which the structure lists them.", "The supercells' electrons are smeared by 0.2 eV, which weakens any anomaly that comes from the Fermi surface.", "Wavevectors q are in the reciprocal axes of the conventional cell."], "caution": "Some of these results are doubtful; see the notes after them.", "values": {"conductivity_W_per_m_K": null}, "structure": {"cell": {"a": 5.267, "b": 5.859, "c": 11.259, "alpha": 88.12, "beta": 85.55, "gamma": 85.18}, "sites": [["K", "1a", 0, 0, 0], ["H", "2i", 0.2473, 0.4639, 0.8662], ["C", "2i", 0.0921, 0.5089, 0.4526], ["C", "2i", 0.3287, 0.2187, 0.7301], ["C", "2i", 0.3858, 0.4388, 0.2646], ["C", "2i", 0.4595, 0.6326, 0.3109], ["C", "2i", 0.5167, 0.6861, 0.846], ["O", "2i", 0.1851, 0.2794, 0.8225], ["O", "2i", 0.311, 0.6234, 0.9036], ["O", "2i", 0.3085, 0.0514, 0.6693], ["O", "2i", 0.3632, 0.1574, 0.1246], ["S", "2i", 0.1351, 0.3118, 0.3409], ["S", "2i", 0.2911, 0.7296, 0.4396]], "relaxed_in": "r²SCAN", "starting_structure": "a measured one from the Crystallography Open Database"}, "ground_state": {"method": "r²SCAN", "program": "dft", "energy_above_hull_meV_per_atom": 212, "magnetic_order": "none"}, "notes_on_the_results": {"notes": ["The conductivity isn't settled, since the calculation gives its phonons a mean width of 28.1% of their frequencies, counting none as over 100%, which is too wide for the method, whose limit is 8%. That width may be the method's error, since the crystal has stiff bonds, with phonons up to 1784 cm⁻¹, and where such bonds swing, as in a molecular ion, this method can overstate four-phonon scattering. Without four-phonon scattering, whose calculated rates are unsure once they are so high, the mean width would be 7.1%. The fitted force constants give no imaginary phonon.", "The solution itself came to 1.59 W/(m K), as a mean over directions. That and the figures below may be far off, and count as no values. In our tests, crystals that were too anharmonic mostly came out at 0.4 to 0.9 times their measured conductivities, but CuI at 4 times. The force constants were fitted to the forces in 142 randomly displaced supercells, without the long-range forces of Born charges, which need a gap.", "By direction, the solution came to 1.58 W/(m K) along a, 1.89 along b and 1.39 along c, and its principal values are 0.24, 2.04 and 2.50. The lowest lies 52° from c.", "The heat capacity is 1.65 MJ/(m³ K). In displacements as large as classical thermal motion's, the cubic forces are 12% of the harmonic ones. The strongest bonds set that figure, which says little of a loosely held atom. Over all the modes, most of which carry little heat, the phonons' widths are on average 28.1% of their frequencies, and would be 7.1% without four-phonon scattering. Four-phonon collisions make 46% of the scattering of those that carry the heat.", "Half of the heat is carried by phonons below 29 cm⁻¹, and nine tenths below 65, in a spectrum that reaches 1784 and whose widest gap runs from 642 to 751. Half is carried by free paths of over 4.0 nm, in modes that hold 0.74% of the heat capacity. Half is carried by phonons that are faster than 1.9 km/s, and half by those that live longer than 1.9 ps. These medians follow whichever modes still carry the heat, so more scattering can raise them. Those figures are of the mean over directions. In the worst one, half of the heat is carried by modes that hold 0.38% of the heat capacity, and the carriers' velocities have a median component that way of 1.2 km/s, and their lifetimes a median of 2.0 ps. In the best, those are 0.41%, 1.7 km/s and 2.1 ps.", "By frequency, in steps of 20 cm⁻¹ from zero, the shares of the heat are 22, 53, 14, 4, 2 and 1%, with 4% above 120. By branch, counted from the lowest at each wavevector, the first 6 carry 37, 22, 22, 4, 4 and 2%, and the other 69 together 9%.", "These are the 8 modes with the largest shares of the heat on this mesh of 189 wavevectors, each with its number of equivalent wavevectors, its frequency, speed and lifetime, and their joint share: branch 3 at q = (0, 1/7, 0), ×2, 29 cm⁻¹, 3.6 km/s, 7.0 ps, 9.3%; branch 2 at q = (0, 1/7, 0), ×2, 20 cm⁻¹, 2.7 km/s, 4.2 ps, 3.3%; branch 1 at q = (1/9, 0, 1/3), ×2, 20 cm⁻¹, 2.6 km/s, 3.9 ps, 3.0%; branch 1 at q = (1/9, 0, 0), ×2, 13 cm⁻¹, 2.4 km/s, 5.5 ps, 2.6%; branch 1 at q = (0, 1/7, 0), ×2, 15 cm⁻¹, 2.0 km/s, 6.1 ps, 2.6%; branch 1 at q = (1/9, −1/7, 0), ×2, 14 cm⁻¹, 2.3 km/s, 5.8 ps, 2.5%; branch 3 at q = (1/9, 0, 0), ×2, 25 cm⁻¹, 4.1 km/s, 1.6 ps, 2.3%; branch 2 at q = (0, 0, 1/3), ×2, 27 cm⁻¹, 2.8 km/s, 2.1 ps, 2.2%. The modes nearest Γ also stand for the longer waves that the mesh misses, so their shares, and those of the lowest frequencies, depend on the mesh. The four-phonon rates are sampled at random, so the lifetime and share of a mode that is scattered mostly that way can be far off.", "It would be 18% higher without four-phonon scattering, the same with one isotope of each element, and the same by relaxation times, which treat every collision as resisting the flow. Tunnelling between modes gives 86% of it, or 1.4 W/(m K), which is left out of the shares of the heat above. Our own correction for the longest sound waves, which phono3py's mesh samples poorly, gives 2% of the conductivity. In grains of 100 nm, whose walls scatter every phonon, it is 1.58 W/(m K), or 99% as much. That includes 1.4 W/(m K) of tunnelling, which was calculated again with the walls' scattering added to the modes' widths. Of the heat in those grains, tunnelling aside, half is carried below 29 cm⁻¹ and nine tenths below 69, and the lowest three branches carry 80%. With tunnelling, the conductivity within such a grain is 1.57 W/(m K) along a, 1.87 along b and 1.38 along c. Tunnelling isn't calculated again for the mean values without four-phonon scattering and with one isotope of each element, but is held at 1.4 W/(m K).", "By the fitted force constants, the lowest optical mode at Γ is 50 cm⁻¹, with 47% of its kinetic energy on O (15% on O2 and 13% on O4), 30% on S (20% on S2) and 15% on C; and the lowest mode of the waves that double the cell, at q = (1/2, 1/2, 1/2), is 21 cm⁻¹, with 44% of its kinetic energy on O (14% on O4 and 13% on O2), 26% on C and 19% on S (12% on S1). Under 40 cm⁻¹ the fit can be off by tens of cm⁻¹, and can hide a weak instability. A mode can be low because its atoms are heavy, so these shares needn't show which atom is held most loosely.", "At 300 K its phonons are strongly damped. Heat then also shifts their frequencies, which is left out, and can change the value by a third or more. The widths and the four-phonon share may be too high, and the conductivity too low, since the crystal has stiff bonds, with phonons up to 1784 cm⁻¹, and where such bonds swing, as in a molecular ion, this method can overstate four-phonon scattering. Hydrogen's zero-point motion is large, and its effect on the force constants is left out. In our test, r²SCAN gave LiH 1.5 times its measured conductivity, and NaH 3 times a pressed pellet's.", "In its harmonic spectrum, by frozen waves, a mode at Γ or on the zone's boundary is too soft, beside the calculation's noise, to be sure of its frequency or that it's real.", "The remaining notes are on the crystal's structure and ground state.", "The ground state's Fermi level lies about 0.3 eV above a gap of about 1.5 eV, with 1 electron between them for every 25 atoms, and about 0.3 eV below a gap of about 1.1 eV, with 1 hole between them for every 25 atoms."]}, "run_times": {"this_property": ["Drawing of randomly displaced supercells: 9 s on 4 vCPUs (AMD EPYC).", "r²SCAN single point, 146 runs: from 13 s (75 atoms, 16 k-points) to 69 s (125 atoms, 36 k-points) on 16 vCPUs, summing to 69 min.", "phono3py and FourPhonon, phonon Boltzmann transport with three-phonon scattering and randomly sampled four-phonon processes, after a fit of force constants to given forces (25 atoms, 189 three-phonon q-points): 17 min on 16 vCPUs (AMD EPYC).", "Together these used 23 vCPU-hours."]}}